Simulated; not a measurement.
{"formula": "SrCaZrTiO6", "space_group": "F-43m", "property": "electric field gradients and quadrupole couplings", "method": {"name": "r²SCAN", "program": "dft", "known_error": "In our tests on 74 crystals, 83 quadrupole couplings of various elements lay typically 10% from the measured ones, and within 25% four times in five, though small ones can be far off."}, "notes": ["The gradients are for atoms at rest. Vzz is the tensor's principal value of largest size. A coupling is the size of eQVzz/h, for the isotope's tabulated quadrupole moment Q (Stone, IAEA, INDC(NDS)-0833, 2021).", "The remaining notes are on the crystal's structure and ground state.", "The gap in r²SCAN is typically 20 to 30% too narrow, by our tests."], "values": {"sites": {"Sr": {"Vzz_1e21_V_per_m2": 0.0}, "Ca": {"Vzz_1e21_V_per_m2": 0.0}, "Zr": {"Vzz_1e21_V_per_m2": 0.0}, "Ti": {"Vzz_1e21_V_per_m2": 0.0}, "O": {"Vzz_1e21_V_per_m2": 1.02, "asymmetry": 0.64, "Vzz_axis": "along ⟨110⟩", "isotope": "17O", "quadrupole_coupling_size_MHz": 0.633, "highest_NQR_line_MHz": 0.178}}}, "structure": {"cell": {"a": 8.005}, "sites": [["Sr", "4a", 0, 0, 0], ["Ca", "4b", 0.5, 0.5, 0.5], ["Zr", "4c", 0.25, 0.25, 0.25], ["Ti", "4d", 0.75, 0.75, 0.75], ["O", "24g", 0.5074, 0.25, 0.25]], "relaxed_in": "r²SCAN", "starting_structure": "a calculated one from the Materials Project"}, "ground_state": {"method": "r²SCAN", "program": "dft", "energy_above_hull_meV_per_atom": 86, "magnetic_order": "none"}, "notes_on_the_results": {"notes": ["By Löwdin's projections, O's p orbital along the axis of Vzz holds 1.68 electrons, and the two across it 1.67 each on average. These counts move charge from anions to cations, so they compare only between sites with like neighbours, and to about 0.03 electron. In our tests an imbalance of under 0.2 electron followed the gradient poorly."]}, "run_times": {"this_property": ["r²SCAN single point with electric field gradients (10 atoms, 7×7×7 k-mesh): 7 s on 4 vCPUs (AMD EPYC).", "r²SCAN single point (10 atoms, 7×7×7 k-mesh): 8 s on 4 vCPUs (AMD EPYC).", "Together these used 60 vCPU-seconds."]}}